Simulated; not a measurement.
{"material": "amorphous Al₀.₆Zr₀.₄O₁.₇ on monolayer MoSe₂", "family": "amorphous insulators on monolayer channels", "design": {"channel": "MoSe2", "host": "Al", "guest": "Zr", "share": 0.4, "nitrogen": 0}, "what": "one periodic stack of amorphous Al₀.₆Zr₀.₄O₁.₇ and monolayer MoSe₂, with two interfaces", "formula": "Al30Mo12Zr20H8O89Se24", "method": "A stack is periodic, with one perfect trigonal prismatic sheet of 12 formula units between the two faces of a film of the insulator. The film was melted and quenched alone by the learned potential PET-MAD, with every mass set to 25 u, and four hydrogens on each face, which extra anions balance (two H₂O in an oxide). Restraints kept it within 21 Å, the anions apart, and each hydrogen on an anion near its face. That potential, with D3's dispersion, laid the sheet on the film and set the stack's height. Then r²SCAN+rVV10 relaxed its atoms for up to about eight steps at Γ, and r²SCAN at one other k-point lined up the sheet and the film's middle by the potentials at their atoms. The insulator's edges are medians over 6 cells of the glass alone, which PET-MAD quenched and r²SCAN relaxed. They are from PBE0 with 1/ε∞ of exact exchange, in one snapshot of PET-MAD's zero-point and 300 K vibrations. The sheet is cut from the 2H crystal, as r²SCAN+rVV10 relaxes that. Its edges are the free sheet's in HSE06, each moved as spin–orbit coupling moves r²SCAN's. The code is our DFT code, but for the crystal, the spin–orbit shifts and the glass's ε∞, which are VASP's.", "check_against_measurements": {"summary": "This method failed its check, against 20 barriers for holes by photoemission on MoS₂ and WS₂ of one or more layers. A change of insulator was 1.31 eV off (root mean square), where 0.5 was allowed and predicting no change gives 1.28. The values were 1.0 eV off, and the worst, one each of TiO₂ and ZnO, 2.5 eV. Three changes of channel on silica were 0.95 eV off, against 0.57. Six conduction edges by internal photoemission were from 0.4 eV too low to 1.4 eV too high. These figures are from before hydrogen was tethered to the anions in the melt. The channel's gap, which the barrier for electrons subtracts, is unchecked, as are the density, the permittivity and the bonds.", "properties": {}}, "caveats": ["The barriers rest on the dipoles of the film's faces, which the potential and the assumed amount of hydrogen set, and the standard errors leave that out. The potential feels no long-range field, and nothing keeps a film unpolarised. So a stack's barriers are for the film's middle, between faces whose own can differ by 2 eV. An insulator that is grown on a sheet may meet it quite differently, and its screening of the sheet's gap isn't included.", "A stack has a gap if r²SCAN gives it over 0.3 eV at its one k-point. The others are averaged in, and the mean is unsound if they are the majority.", "By our own rule, a cell is partly crystallised if its cations' strongest Bragg peak is over half a perfect crystal's. Glassy ones have 0.15 to 0.4 of it, and some lie between.", "The hybrid's gaps of these glasses can miss those of real films by about 2 eV either way. Silica's is 9.9 eV against a measured 8.9 (Afanas'ev and Stesmans, 2000).", "The quick quench leaves defects in some films, such as molecules of water, or silicon with under four anions."], "this_stack": {"electron_barrier_ev": 1.483, "hole_barrier_ev": 3.355, "r2scan_gap_at_one_k_point_ev": 1.999}, "mean_of_all_stacks": {"electron_barrier_ev": 1.943, "hole_barrier_ev": 2.895, "percent_with_a_gap": 100.0}, "partly_crystallised": false, "strongest_bragg_peak_of_the_cations": 0.204, "closest_pair_across_without_hydrogen": {"atoms": "Se–O", "angstrom": 2.84}, "hydrogens_on_no_anion": 0, "oxygens_with_two_or_more_hydrogens": 0, "quench_ps": 13.8, "structure_from_learned_potential": {"lattice_angstrom": [[11.46, 0.0, 0.0], [-5.73, 9.924, 0.0], [0.0, 0.0, 25.455]], "sites_fractional": [["Mo", 0.1646, 0.6609, 0.0671], ["Se", 0.8327, 0.3282, 0.0024], ["Se", 0.8304, 0.3274, 0.1321], ["Mo", 0.3326, 0.9949, 0.0649], ["Se", 0.9982, 0.6614, 0.0022], ["Se", 0.9986, 0.6619, 0.1323], ["Mo", 0.165, 0.1622, 0.0662], ["Se", 0.8316, 0.8286, 0.0021], ["Se", 0.8315, 0.8284, 0.1325], ["Mo", 0.3315, 0.4946, 0.0676], ["Se", 0.9967, 0.1615, 0.0026], ["Se", 0.999, 0.1606, 0.1324], ["Mo", 0.4983, 0.8276, 0.0668], ["Se", 0.1648, 0.4938, 0.0026], ["Se", 0.1652, 0.4954, 0.1326], ["Mo", 0.4985, 0.3284, 0.0664], ["Se", 0.1617, 0.9925, 0.0019], ["Se", 0.1688, 0.997, 0.1291], ["Mo", 0.6655, 0.6618, 0.0673], ["Se", 0.3317, 0.3296, 0.0018], ["Se", 0.332, 0.3276, 0.132], ["Mo", 0.8311, 0.9945, 0.0675], ["Se", 0.4981, 0.6596, 0.0027], ["Se", 0.4988, 0.6622, 0.1322], ["Mo", 0.6651, 0.161, 0.0666], ["Se", 0.3309, 0.8258, 0.0011], ["Se", 0.3316, 0.8295, 0.1313], ["Mo", 0.832, 0.4949, 0.0673], ["Se", 0.4997, 0.1627, 0.0008], ["Se", 0.4973, 0.1606, 0.1309], ["Mo", 0.9973, 0.8274, 0.0673], ["Se", 0.6661, 0.4958, 0.002], ["Se", 0.6645, 0.4942, 0.1319], ["Mo", 0.9984, 0.3278, 0.0679], ["Se", 0.6653, 0.9943, 0.0019], ["Se", 0.6639, 0.9944, 0.1322], ["O", 0.0317, 0.9187, 0.4782], ["O", 0.6279, 0.6019, 0.352], ["O", 0.068, 0.9236, 0.2279], ["O", 0.2241, 0.771, 0.6965], ["O", 0.5716, 0.2142, 0.3907], ["O", 0.1711, 0.1913, 0.6799], ["O", 0.4869, 0.9727, 0.3502], ["O", 0.5534, 0.5167, 0.7686], ["O", 0.4138, 0.6795, 0.694], ["O", 0.0216, 0.3216, 0.6719], ["O", 0.7692, 0.9235, 0.2776], ["Al", 0.6434, 0.268, 0.6812], ["O", 0.0624, 0.585, 0.4555], ["O", 0.552, 0.2742, 0.5006], ["Al", 0.5133, 0.188, 0.5619], ["O", 0.5652, 0.8783, 0.7651], ["Zr", 0.3984, 0.3256, 0.4844], ["O", 0.7977, 0.8586, 0.3883], ["Al", 0.1943, 0.3725, 0.6597], ["Zr", 0.5041, 0.5212, 0.5944], ["O", 0.9003, 0.6263, 0.5059], ["Al", 0.39, 0.0722, 0.7179], ["Al", 0.1966, 0.002, 0.5137], ["Al", 0.876, 0.9676, 0.7265], ["O", 0.3259, 0.116, 0.3432], ["O", 0.4777, 0.0288, 0.4622], ["Al", 0.3627, 0.6936, 0.63], ["O", 0.2489, 0.8554, 0.2959], ["O", 0.6453, 0.4029, 0.3038], ["O", 0.5938, 0.911, 0.6442], ["O", 0.365, 0.4012, 0.3158], ["O", 0.9925, 0.3381, 0.3911], ["Al", 0.1683, 0.8058, 0.756], ["Al", 0.8063, 0.6955, 0.5309], ["Al", 0.8926, 0.7682, 0.7946], ["Zr", 0.6894, 0.9858, 0.5766], ["Al", 0.2311, 0.642, 0.4381], ["O", 0.4704, 0.5217, 0.5101], ["Al", 0.9315, 0.4802, 0.5033], ["O", 0.3987, 0.6903, 0.3194], ["O", 0.7917, 0.2842, 0.6555], ["Al", 0.9341, 0.3441, 0.3283], ["O", 0.0176, 0.5153, 0.7337], ["Al", 0.5495, 0.3659, 0.7624], ["Al", 0.8814, 0.239, 0.4415], ["O", 0.2974, 0.0244, 0.6598], ["O", 0.0236, 0.0225, 0.3359], ["O", 0.4235, 0.9777, 0.8535], ["O", 0.2131, 0.3958, 0.7361], ["Zr", 0.9854, 0.4732, 0.6454], ["O", 0.0398, 0.1392, 0.8854], ["O", 0.4705, 0.3996, 0.4137], ["O", 0.9993, 0.0932, 0.7666], ["O", 0.2258, 0.1729, 0.8032], ["O", 0.5437, 0.7039, 0.4279], ["Zr", 0.3303, 0.2164, 0.6364], ["O", 0.5877, 0.0794, 0.5576], ["O", 0.4558, 0.6644, 0.5811], ["Al", 0.8682, 0.1862, 0.664], ["Al", 0.3537, 0.8114, 0.33], ["O", 0.2186, 0.8623, 0.4862], ["Zr", 0.8134, 0.5718, 0.327], ["Zr", 0.0862, 0.0628, 0.4128], ["Al", 0.6237, 0.2046, 0.4573], ["O", 0.287, 0.1298, 0.9064], ["O", 0.2753, 0.778, 0.3946], ["Al", 0.1352, 0.3466, 0.4293], ["Al", 0.4802, 0.68, 0.4976], ["Al", 0.881, 0.5454, 0.741], ["Al", 0.1909, 0.2744, 0.3117], ["O", 0.79, 0.0565, 0.7101], ["O", 0.1933, 0.2637, 0.4798], ["O", 0.2279, 0.7219, 0.7969], ["O", 0.3359, 0.7017, 0.4932], ["O", 0.0679, 0.8209, 0.6149], ["Al", 0.2232, 0.8549, 0.6385], ["O", 0.7998, 0.3276, 0.4704], ["Al", 0.8581, 0.8868, 0.3219], ["O", 0.2638, 0.515, 0.4147], ["O", 0.7022, 0.5782, 0.5803], ["Zr", 0.7463, 0.9345, 0.4531], ["O", 0.9937, 0.7422, 0.7487], ["Zr", 0.0425, 0.2037, 0.5416], ["O", 0.8783, 0.1196, 0.604], ["O", 0.7117, 0.1016, 0.4249], ["Al", 0.0567, 0.0648, 0.8291], ["Al", 0.7062, 0.6869, 0.4119], ["Zr", 0.5542, 0.6752, 0.7435], ["O", 0.3242, 0.8111, 0.5989], ["O", 0.2016, 0.1656, 0.2642], ["O", 0.7794, 0.8065, 0.7585], ["O", 0.8221, 0.5884, 0.8054], ["O", 0.201, 0.5455, 0.6488], ["O", 0.9935, 0.8949, 0.8358], ["O", 0.1268, 0.0708, 0.567], ["O", 0.6287, 0.6445, 0.6673], ["O", 0.1254, 0.8999, 0.3867], ["O", 0.3901, 0.6303, 0.7911], ["O", 0.9307, 0.4943, 0.3198], ["O", 0.7793, 0.1986, 0.3202], ["O", 0.5806, 0.864, 0.5118], ["Zr", 0.3957, 0.8962, 0.5231], ["Zr", 0.2326, 0.5861, 0.7394], ["O", 0.8424, 0.6417, 0.4035], ["O", 0.966, 0.4704, 0.5696], ["O", 0.9057, 0.7656, 0.3022], ["O", 0.3449, 0.0469, 0.5541], ["O", 0.9258, 0.9137, 0.6699], ["Zr", 0.4279, 0.8191, 0.826], ["Zr", 0.8126, 0.6984, 0.6463], ["O", 0.0733, 0.3328, 0.2909], ["O", 0.5443, 0.2562, 0.6258], ["Al", 0.1685, 0.2256, 0.748], ["O", 0.2807, 0.1094, 0.4542], ["O", 0.7401, 0.7438, 0.4796], ["Zr", 0.4829, 0.3178, 0.3458], ["O", 0.3755, 0.4154, 0.6522], ["O", 0.2823, 0.9796, 0.7684], ["O", 0.8595, 0.8254, 0.5783], ["O", 0.8361, 0.0266, 0.5186], ["Al", 0.0148, 0.9396, 0.609], ["O", 0.5545, 0.0951, 0.7099], ["O", 0.435, 0.2444, 0.7152], ["O", 0.4996, 0.7765, 0.889], ["O", 0.704, 0.3922, 0.7329], ["O", 0.1718, 0.2542, 0.3802], ["Al", 0.61, 0.9754, 0.7081], ["O", 0.5202, 0.2724, 0.8192], ["O", 0.8731, 0.5689, 0.6691], ["Zr", 0.4373, 0.5764, 0.3626], ["O", 0.1633, 0.3253, 0.5908], ["O", 0.4068, 0.3128, 0.5665], ["Zr", 0.1482, 0.9529, 0.2994], ["Zr", 0.3601, 0.1092, 0.839], ["Zr", 0.343, 0.9946, 0.403], ["O", 0.9361, 0.1021, 0.4324], ["Zr", 0.0262, 0.7464, 0.4445], ["Al", 0.6425, 0.1176, 0.3601], ["O", 0.0187, 0.3276, 0.4879], ["H", 0.9852, 0.8403, 0.2229], ["H", 0.0843, 0.3625, 0.2549], ["H", 0.7713, 0.0082, 0.2812], ["H", 0.1344, 0.127, 0.2367], ["H", 0.5362, 0.837, 0.9184], ["H", 0.2177, 0.1546, 0.9089], ["H", 0.0602, 0.2311, 0.8851], ["H", 0.7409, 0.5277, 0.824]]}, "structure_after_r2scan": {"lattice_angstrom": [[11.46, 0.0, 0.0], [-5.73, 9.924, 0.0], [0.0, 0.0, 25.455]], "sites_fractional": [["Mo", 0.2041, 0.6294, 0.0744], ["Se", 0.872, 0.2968, 0.0087], ["Se", 0.8705, 0.296, 0.1394], ["Mo", 0.3728, 0.9629, 0.0727], ["Se", 0.0382, 0.6297, 0.0089], ["Se", 0.0378, 0.6301, 0.1399], ["Mo", 0.2051, 0.1291, 0.0739], ["Se", 0.8712, 0.7961, 0.0086], ["Se", 0.8686, 0.7938, 0.1378], ["Mo", 0.3712, 0.4629, 0.0744], ["Se", 0.0382, 0.1297, 0.0089], ["Se", 0.0378, 0.1292, 0.1392], ["Mo", 0.5378, 0.7954, 0.0737], ["Se", 0.2042, 0.4627, 0.0091], ["Se", 0.2041, 0.4625, 0.1398], ["Mo", 0.538, 0.296, 0.0737], ["Se", 0.2041, 0.9617, 0.0084], ["Se", 0.2094, 0.9634, 0.1381], ["Mo", 0.7029, 0.628, 0.0734], ["Se", 0.3712, 0.297, 0.0088], ["Se", 0.372, 0.296, 0.1393], ["Mo", 0.871, 0.9631, 0.0739], ["Se", 0.5367, 0.6282, 0.0083], ["Se", 0.5379, 0.6295, 0.1394], ["Mo", 0.7045, 0.1298, 0.0736], ["Se", 0.3701, 0.7943, 0.0084], ["Se", 0.3722, 0.7971, 0.139], ["Mo", 0.8715, 0.4632, 0.0741], ["Se", 0.5386, 0.1304, 0.0077], ["Se", 0.5377, 0.129, 0.1388], ["Mo", 0.0388, 0.7963, 0.0741], ["Se", 0.7048, 0.4625, 0.0084], ["Se", 0.704, 0.4625, 0.1392], ["Mo", 0.0376, 0.2959, 0.0742], ["Se", 0.7046, 0.963, 0.0084], ["Se", 0.704, 0.9629, 0.139], ["O", 0.0218, 0.9251, 0.4769], ["O", 0.6255, 0.6235, 0.3496], ["O", 0.0519, 0.9434, 0.2273], ["O", 0.2134, 0.779, 0.6943], ["O", 0.5626, 0.2223, 0.3886], ["O", 0.1635, 0.2005, 0.6784], ["O", 0.474, 0.9808, 0.348], ["O", 0.5466, 0.5259, 0.7661], ["O", 0.4051, 0.6903, 0.6908], ["O", 0.0122, 0.3298, 0.6699], ["O", 0.7396, 0.9227, 0.2858], ["Al", 0.6327, 0.2758, 0.68], ["O", 0.0547, 0.5935, 0.4539], ["O", 0.5411, 0.2816, 0.4978], ["Al", 0.5037, 0.1987, 0.5598], ["O", 0.558, 0.8845, 0.7629], ["Zr", 0.3886, 0.3339, 0.4815], ["O", 0.8036, 0.8689, 0.3911], ["Al", 0.1847, 0.3799, 0.6579], ["Zr", 0.4952, 0.5279, 0.5917], ["O", 0.8926, 0.6336, 0.5043], ["Al", 0.38, 0.08, 0.7164], ["Al", 0.1869, 0.0098, 0.5116], ["Al", 0.8692, 0.976, 0.7249], ["O", 0.3131, 0.1207, 0.3427], ["O", 0.4679, 0.0362, 0.4594], ["Al", 0.3518, 0.699, 0.6268], ["O", 0.2357, 0.8631, 0.2935], ["O", 0.632, 0.4126, 0.3032], ["O", 0.5897, 0.925, 0.6421], ["O", 0.3566, 0.4118, 0.3161], ["O", 0.9845, 0.3474, 0.389], ["Al", 0.1581, 0.8135, 0.7542], ["Al", 0.7977, 0.7011, 0.53], ["Al", 0.8836, 0.7755, 0.7928], ["Zr", 0.6815, 0.9982, 0.5745], ["Al", 0.2231, 0.6502, 0.4357], ["O", 0.4595, 0.5289, 0.5078], ["Al", 0.9239, 0.4867, 0.5014], ["O", 0.3872, 0.6984, 0.3175], ["O", 0.7818, 0.292, 0.6549], ["Al", 0.9248, 0.353, 0.3262], ["O", 0.0071, 0.5224, 0.7312], ["Al", 0.5385, 0.3727, 0.7619], ["Al", 0.8722, 0.2469, 0.439], ["O", 0.2902, 0.0334, 0.6575], ["O", 0.012, 0.0328, 0.3339], ["O", 0.4164, 0.9845, 0.8485], ["O", 0.2045, 0.4047, 0.7334], ["Zr", 0.9744, 0.4803, 0.644], ["O", 0.0117, 0.1416, 0.8825], ["O", 0.4658, 0.4113, 0.4114], ["O", 0.992, 0.1013, 0.7647], ["O", 0.2167, 0.1835, 0.8026], ["O", 0.5384, 0.7174, 0.4264], ["Zr", 0.3208, 0.2249, 0.6346], ["O", 0.5794, 0.0913, 0.5546], ["O", 0.4466, 0.6714, 0.5784], ["Al", 0.8589, 0.1944, 0.6627], ["Al", 0.3418, 0.8195, 0.3268], ["O", 0.2105, 0.8715, 0.4832], ["Zr", 0.8034, 0.5813, 0.3245], ["Zr", 0.071, 0.067, 0.4108], ["Al", 0.6139, 0.2121, 0.4551], ["O", 0.2518, 0.1064, 0.9028], ["O", 0.2632, 0.7848, 0.392], ["Al", 0.127, 0.3553, 0.4274], ["Al", 0.4718, 0.6893, 0.4965], ["Al", 0.8699, 0.5516, 0.7397], ["Al", 0.1821, 0.2859, 0.3106], ["O", 0.7827, 0.0645, 0.7087], ["O", 0.1842, 0.2734, 0.4781], ["O", 0.2198, 0.7303, 0.7942], ["O", 0.3281, 0.7119, 0.4906], ["O", 0.0624, 0.83, 0.6114], ["Al", 0.2162, 0.8638, 0.6363], ["O", 0.7903, 0.335, 0.4683], ["Al", 0.8473, 0.8938, 0.3224], ["O", 0.2569, 0.5238, 0.413], ["O", 0.6932, 0.584, 0.5791], ["Zr", 0.7367, 0.942, 0.4518], ["O", 0.9832, 0.748, 0.7465], ["Zr", 0.0335, 0.2128, 0.5397], ["O", 0.8697, 0.131, 0.602], ["O", 0.7013, 0.1086, 0.4229], ["Al", 0.0475, 0.0741, 0.8288], ["Al", 0.7004, 0.6947, 0.4117], ["Zr", 0.5446, 0.6826, 0.7405], ["O", 0.3175, 0.82, 0.5968], ["O", 0.1986, 0.1785, 0.2645], ["O", 0.7711, 0.8132, 0.7556], ["O", 0.8137, 0.5961, 0.8041], ["O", 0.1909, 0.5528, 0.6463], ["O", 0.987, 0.9037, 0.8328], ["O", 0.118, 0.079, 0.5651], ["O", 0.6178, 0.6536, 0.6646], ["O", 0.1116, 0.9057, 0.3847], ["O", 0.3804, 0.637, 0.7876], ["O", 0.9195, 0.5027, 0.3184], ["O", 0.7696, 0.2076, 0.3188], ["O", 0.5714, 0.8732, 0.5106], ["Zr", 0.3877, 0.906, 0.5209], ["Zr", 0.2236, 0.5957, 0.7366], ["O", 0.8317, 0.6445, 0.402], ["O", 0.9544, 0.4758, 0.568], ["O", 0.8993, 0.7771, 0.3016], ["O", 0.336, 0.0548, 0.5515], ["O", 0.919, 0.9227, 0.6679], ["Zr", 0.4212, 0.8245, 0.8247], ["Zr", 0.8021, 0.7069, 0.6455], ["O", 0.0649, 0.3435, 0.2893], ["O", 0.5352, 0.2656, 0.6241], ["Al", 0.1601, 0.2346, 0.7468], ["O", 0.2695, 0.1173, 0.4523], ["O", 0.7278, 0.7474, 0.4797], ["Zr", 0.4694, 0.3213, 0.3441], ["O", 0.3676, 0.4244, 0.65], ["O", 0.2693, 0.9879, 0.7661], ["O", 0.8502, 0.8311, 0.5772], ["O", 0.8278, 0.0328, 0.5172], ["Al", 0.0065, 0.9463, 0.6067], ["O", 0.5444, 0.1027, 0.7085], ["O", 0.4261, 0.2522, 0.7138], ["O", 0.4974, 0.7799, 0.885], ["O", 0.6931, 0.3985, 0.7321], ["O", 0.1616, 0.2603, 0.379], ["Al", 0.6026, 0.9847, 0.7068], ["O", 0.5057, 0.278, 0.8186], ["O", 0.8607, 0.5757, 0.6675], ["Zr", 0.4332, 0.5895, 0.3604], ["O", 0.1555, 0.3329, 0.5891], ["O", 0.3975, 0.3189, 0.5639], ["Zr", 0.1362, 0.9617, 0.2972], ["Zr", 0.346, 0.1121, 0.8378], ["Zr", 0.3297, 0.9995, 0.4016], ["O", 0.9254, 0.1123, 0.4311], ["Zr", 0.0168, 0.7532, 0.4428], ["Al", 0.6315, 0.124, 0.3579], ["O", 0.0092, 0.3364, 0.4861], ["H", 0.967, 0.8625, 0.2213], ["H", 0.0759, 0.3719, 0.2529], ["H", 0.7563, 0.0129, 0.2805], ["H", 0.1412, 0.1474, 0.2337], ["H", 0.5401, 0.8308, 0.9162], ["H", 0.1986, 0.1451, 0.9146], ["H", 0.0315, 0.233, 0.8849], ["H", 0.7345, 0.5366, 0.824]]}, "definitions": "The barrier for holes is the channel's valence edge less the insulator's, and that for electrons is the insulator's conduction edge less the channel's. By our own rule, the glass's valence edge passes over one filled level for every 20 anions, which in oxides usually puts it 0.2 to 0.7 eV under the highest, and with nitrogen can put it further. Its conduction edge passes over up to as many empty levels that are spread over fewer than ten atoms.", "run_times": ["r²SCAN and HSE06 on the channel in our DFT code, 2 runs (3 to 12 atoms): 10 to 58 s each on 16 vCPUs (AMD EPYC).", "melt, quench and vibrations of the glass with PET-MAD, 6 runs (108 atoms): 985 to 3,198 s each on 4 vCPUs (AMD EPYC, Intel Xeon).", "r²SCAN relaxation of the glass in our DFT code, 6 runs (108 atoms): 69 to 282 s each on 16 vCPUs (AMD EPYC, Intel Xeon).", "levels of the glass in our DFT code, once with HSE06 and twice with dielectric-dependent PBE0, 6 runs (108 atoms): 236 to 320 s each on 16 vCPUs (AMD EPYC).", "melt and quench of the film with PET-MAD, 16 runs (147 atoms): 2,376 to 3,524 s each on 4 vCPUs (AMD EPYC).", "relaxation of the sheet on the film with PET-MAD and D3, 16 runs (183 atoms): 466 to 1,079 s each on 4 vCPUs (AMD EPYC).", "r²SCAN+rVV10 relaxation of the stack in our DFT code, 16 runs (183 atoms): 92 to 202 s each on 16 vCPUs (AMD EPYC, Intel Xeon)."]}